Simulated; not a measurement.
{"material": "TiGa₃ on AlSb(001)", "family": "metallic compounds on III–V and II–VI semiconductors", "design": {"semiconductor": "AlSb", "face": "(001)", "contact": "TiGa3"}, "name": "TiGa₃ on AlSb(001)", "semiconductor": "AlSb", "semiconductor_face": "(001)", "contact": "TiGa3", "contact_structure": "relaxed from COD 1533859", "contact_space_group": "I4/mmm", "spin": "none, so any magnetic order is left out", "terminating_element": null, "segregated_element": null, "method": "Periodic cells of alternating semiconductor and contact, each with two interfaces and its own orientation of the contact, which takes the strain. The learned potential PET-MAD chose each cell's endings and arrangement. Our DFT code then relaxed all but the semiconductor's middle in r²SCAN (PAW, 480 eV). A barrier joins r²SCAN's Fermi level to the bulk's HSE06 band edges through the electrostatic potential in that middle, with spin–orbit coupling in the valence edge. It and the interface energy are means of the cell's two interfaces. The interface energy is against the bulk semiconductor and the strained contact, whose strain energy is the learned potential's, at the chemical potentials given, which are in the middle of any range that is left free, and against the pure element for any added atoms. That with no reservoir has each cell at the potentials that favour it least, of those that the two crystals allow. A relaxation has settled once its forces are under 0.12 eV/Å and the next step promises under 0.03 eV, or once they are under 0.35 eV/Å and two steps have gained under 0.03 eV.", "check_against_measurements": {"summary": "This method failed its comparison with measurements on such contacts. Against 47 published barriers of cleanly laid contacts on III–V crystals, nearly all pure metals and two on an antimony-covered face, it was 0.30 eV off (root mean square), and 0.19 eV too low on average. The difference between two contacts on one crystal was 0.22 eV off, which is worse than the 0.17 eV of predicting none, though the difference between two semiconductors under one metal did beat that. These compounds, the ordered alloys and interface energies are unchecked. So these values are this method's, and aren't known to be a real contact's.", "properties": {}}, "notes": ["every interface is clean and at 0 K; the search lets the outer 3 to 4 Å of each crystal mix, which for a reactive metal can take up most or all of the contact, as that may be only 11 Å thick", "the search is short and can miss the lowest arrangement, and the barriers have no image lowering or band bending", "the k-mesh is shifted to leave out the zone's centre, so states at a band's very edge aren't sampled; a negative barrier means that the Fermi level lies in the band, and its size is rough", "VASP supplied the band edges' small steps from the k-mesh to the true extrema, and the spin–orbit shift"], "electron_barrier_eV": 0.98, "hole_barrier_eV": 0.59, "hse06_band_gap_eV": 1.57, "interface_energy_J_per_m2": 1.13, "interface_energy_with_no_reservoir_J_per_m2": 1.26, "values_are": "means over the cells", "cells_without_a_result": 0, "barrier_standard_error_eV": 0.1, "barrier_standard_error_is": "from the 0.14 eV by which such a contact's cells usually scatter", "chemical_potentials_against_the_elements_eV": {"Al": -0.27, "Sb": -0.27, "Ti": -0.8, "Ga": -0.27}, "cells": [{"contact_face": "(110)", "contact_strains_percent": [0.1, -1.4], "area_angstrom2": 114.6, "formula": "Al48Ga75Sb48Ti24", "electron_barrier_eV": 0.98, "hole_barrier_eV": 0.59, "interface_energy_J_per_m2": 1.06, "k_mesh": [4, 2, 1], "largest_force_eV_per_angstrom": 0.087, "relaxation_settled": true, "thickest_mixed_layer_angstrom": 0.0, "contact_atoms": 99, "contact_atoms_over_3.6_angstrom_from_the_semiconductors": 60, "structure_from_the_learned_potential": {"lattice_angstrom": [[-8.74, 0.0, 0.0], [-4.37, -13.11, 0.0], [-4.386, -3.49, 38.365]], "species": ["Ga", "Ga", "Ga", "Ga", "Ga", "Ga", "Ga", "Ga", "Ga", "Ga", "Ti", "Ti", "Ga", "Ga", "Ga", "Ti", "Ga", "Ti", "Ga", "Ti", "Ga", "Ga", "Ga", "Ga", "Ga", "Ga", "Ga", "Ga", "Ga", "Ga", "Al", "Al", "Al", "Al", "Al", "Al", "Sb", "Sb", "Sb", "Sb", "Sb", "Sb", "Al", "Al", "Al", "Al", "Al", "Al", "Sb", "Sb", "Sb", "Sb", "Sb", "Sb", "Al", "Al", "Al", "Al", "Al", "Al", "Sb", "Sb", "Sb", "Sb", "Sb", "Sb", "Al", "Al", "Al", "Al", "Al", "Al", "Sb", "Sb", "Sb", "Sb", "Sb", "Sb", "Al", "Al", "Al", "Al", "Al", "Al", "Sb", "Sb", "Sb", "Sb", "Sb", "Sb", "Al", "Al", "Al", "Al", "Al", "Al", "Sb", "Sb", "Sb", "Sb", "Sb", "Sb", "Al", "Al", "Al", "Al", "Al", "Al", "Sb", "Sb", "Sb", "Sb", "Sb", "Sb", "Al", "Al", "Al", "Al", "Al", "Al", "Sb", "Sb", "Sb", "Sb", "Sb", "Sb", "Ga", "Ga", "Ga", "Ga", "Ga", "Ti", "Ti", "Ti", "Ti", "Ga", "Ga", "Ga", "Ga", "Ga", "Ga", "Ga", "Ga", "Ga", "Ga", "Ga", "Ti", "Ti", "Ti", "Ti", "Ti", "Ga", "Ga", "Ga", "Ga", "Ga", "Ga", "Ga", "Ga", "Ga", "Ga", "Ga", "Ga", "Ga", "Ga", "Ti", "Ti", "Ti", "Ti", "Ti", "Ga", "Ga", "Ga", "Ga", "Ga", "Ga", "Ga", "Ga", "Ga", "Ga", "Ga", "Ga", "Ga", "Ga", "Ga", "Ti", "Ti", "Ti", "Ti", "Ti", "Ga", "Ga", "Ga", "Ga", "Ga"], "cartesian_positions_angstrom": [[-4.366, -4.8, -15.891], [-4.36, -12.667, -15.892], [-8.738, -12.662, -15.893], [-8.733, -4.809, -15.888], [-4.357, -7.42, -15.714], [-8.743, -7.42, -15.711], [-4.357, -10.048, -15.726], [-8.746, -10.053, -15.727], [-4.369, -2.179, -15.713], [-8.742, -2.177, -15.708], [-6.558, -6.13, -14.453], [-6.559, -11.341, -14.459], [-10.929, -11.407, -14.341], [-2.186, -6.06, -14.324], [-6.542, -8.736, -14.304], [-2.19, -3.445, -14.425], [-2.194, -0.821, -14.307], [-6.56, -0.913, -14.456], [-6.558, -3.537, -14.314], [-10.924, -8.734, -14.364], [-4.414, -4.783, -13.287], [-4.406, -12.683, -13.288], [-8.731, -12.68, -13.286], [-8.716, -4.785, -13.281], [-8.705, -7.427, -13.023], [-8.697, -10.048, -13.027], [-4.406, -7.422, -13.015], [-4.404, -10.045, -13.023], [-8.746, -2.178, -12.992], [-4.372, -2.178, -12.988], [-10.922, -6.677, -11.66], [-10.919, -10.807, -11.673], [-6.556, -6.527, -11.685], [-6.544, -10.935, -11.684], [-6.561, -2.137, -11.574], [-2.187, -2.23, -11.566], [-6.557, -8.73, -10.086], [-10.925, -13.022, -10.075], [-2.184, -4.454, -10.068], [-2.183, 0.011, -10.067], [-6.554, -4.368, -10.063], [-10.926, -8.744, -9.952], [-8.743, -13.09, -8.519], [-4.367, -4.384, -8.513], [-13.108, -13.091, -8.517], [-8.743, -4.385, -8.514], [-4.4, -8.739, -8.482], [-8.716, -8.739, -8.482], [-8.731, -6.551, -6.95], [-8.739, -2.183, -6.98], [-4.378, -6.551, -6.95], [-4.369, -2.181, -6.98], [-8.731, -10.927, -6.95], [-4.378, -10.927, -6.95], [-6.555, -10.925, -5.408], [-6.555, -6.555, -5.408], [-10.925, -10.925, -5.408], [-2.185, -6.555, -5.408], [-2.185, -2.185, -5.408], [-6.555, -2.185, -5.408], [-6.555, -8.74, -3.863], [-6.555, -4.37, -3.863], [-10.925, -8.74, -3.863], [-2.185, -4.37, -3.863], [-6.555, -13.11, -3.863], [-10.925, -13.11, -3.863], [0.0, 0.0, -2.318], [-4.37, -8.74, -2.318], [-4.37, 0.0, -2.318], [-8.74, -8.74, -2.318], [-8.74, -4.37, -2.318], [-4.37, -4.37, -2.318], [-4.37, -10.925, -0.772], [-4.37, -6.555, -0.772], [-8.74, -10.925, -0.772], [-8.74, -6.555, -0.772], [-8.74, -2.185, -0.772], [-4.37, -2.185, -0.772], [-6.555, -2.185, 0.772], [-10.925, -10.925, 0.772], [-2.185, -2.185, 0.772], [-6.555, -10.925, 0.772], [-6.555, -6.555, 0.772], [-10.925, -6.555, 0.772], [-10.925, -13.11, 2.318], [-10.925, -8.74, 2.318], [-6.555, -13.11, 2.318], [-6.555, -8.74, 2.318], [-6.555, -4.37, 2.318], [-2.185, -4.37, 2.318], [-4.37, -4.37, 3.863], [-4.37, 0.0, 3.863], [-8.74, -4.37, 3.863], [0.0, 0.0, 3.863], [-4.37, -8.74, 3.863], [-8.74, -8.74, 3.863], [-4.37, -2.185, 5.408], [-8.74, -10.925, 5.408], [-8.74, -2.185, 5.408], [-4.37, -10.925, 5.408], [-4.37, -6.555, 5.408], [-8.74, -6.555, 5.408], [-2.186, -6.602, 6.944], [-2.186, -2.142, 6.944], [-6.556, -6.578, 6.946], [-6.556, -2.168, 6.945], [-10.926, -10.924, 6.955], [-6.556, -10.934, 6.957], [-2.183, -4.371, 8.405], [-6.549, -4.373, 8.455], [-10.926, -13.098, 8.522], [-6.554, -8.76, 8.522], [-6.558, -13.093, 8.548], [-10.919, -8.766, 8.544], [-8.771, -4.368, 9.938], [-4.333, -4.378, 9.945], [-8.725, -0.013, 10.09], [-4.382, -8.733, 10.084], [-4.391, -0.015, 10.095], [-8.722, -8.729, 10.095], [-8.667, -6.471, 11.562], [-8.672, -2.267, 11.566], [-4.435, -6.488, 11.567], [-4.441, -2.273, 11.57], [-4.374, -10.926, 11.708], [-8.739, -10.928, 11.71], [-6.545, -4.365, 12.926], [-6.543, -9.498, 13.081], [-10.92, -12.339, 13.082], [-10.916, -6.962, 13.08], [-2.184, -1.756, 13.071], [-10.935, -9.703, 13.351], [-6.561, -12.134, 13.366], [-6.561, -6.937, 13.354], [-6.562, -1.786, 13.356], [-8.768, -8.327, 14.478], [-4.357, -0.399, 14.508], [-8.766, -0.396, 14.511], [-4.354, -8.324, 14.494], [-8.754, -5.723, 14.588], [-8.755, -2.999, 14.571], [-4.37, -5.721, 14.593], [-4.364, -3.001, 14.577], [-4.375, -10.916, 14.639], [-8.743, -10.919, 14.64], [-2.186, -4.363, 15.477], [-6.564, -4.359, 15.766], [-2.195, -1.75, 15.863], [-10.935, -6.975, 15.863], [-6.566, -9.638, 15.925], [-10.935, -12.198, 15.928], [-10.912, -9.587, 15.962], [-6.547, -12.251, 15.981], [-6.547, -7.004, 15.967], [-6.545, -1.718, 15.967], [-4.369, -3.059, 17.23], [-8.737, -0.425, 17.208], [-8.747, -10.913, 17.297], [-4.383, -8.296, 17.185], [-8.756, -5.656, 17.244], [-4.384, -0.422, 17.21], [-4.375, -10.916, 17.297], [-8.737, -8.291, 17.181], [-4.371, -5.658, 17.249], [-8.755, -3.06, 17.227], [-2.197, -4.363, 18.522], [-6.567, -1.733, 18.611], [-6.567, -12.233, 18.654], [-10.937, -9.603, 18.619], [-6.568, -6.981, 18.616], [-6.552, -4.359, 18.519], [-2.174, -1.748, 18.542], [-10.916, -12.224, 18.602], [-6.544, -9.608, 18.594], [-10.916, -6.975, 18.54], [-4.381, -5.666, 19.911], [-8.746, -3.05, 19.868], [-4.376, -0.422, 19.91], [-4.379, -10.917, 19.95], [-8.751, -8.288, 19.858], [-4.38, -3.048, 19.87], [-8.749, -0.423, 19.912], [-8.746, -10.917, 19.952], [-4.374, -8.284, 19.863], [-8.746, -5.668, 19.914], [-10.941, -6.976, 21.226], [-6.57, -4.365, 21.221], [-2.199, -1.735, 21.223], [-10.939, -12.228, 21.274], [-6.569, -9.604, 21.25], [-6.545, -6.977, 21.281], [-2.179, -4.363, 21.234], [-6.546, -1.738, 21.266], [-6.544, -12.228, 21.332], [-10.917, -9.606, 21.275]]}, "structure_relaxed_in_r2scan": {"lattice_angstrom": [[-8.74, 0.0, 0.0], [-4.37, -13.11, 0.0], [-4.374, -3.495, 38.336]], "species": ["Ga", "Ga", "Ga", "Ga", "Ga", "Ga", "Ga", "Ga", "Ga", "Ga", "Ti", "Ti", "Ga", "Ga", "Ga", "Ti", "Ga", "Ti", "Ga", "Ti", "Ga", "Ga", "Ga", "Ga", "Ga", "Ga", "Ga", "Ga", "Ga", "Ga", "Al", "Al", "Al", "Al", "Al", "Al", "Sb", "Sb", "Sb", "Sb", "Sb", "Sb", "Al", "Al", "Al", "Al", "Al", "Al", "Sb", "Sb", "Sb", "Sb", "Sb", "Sb", "Al", "Al", "Al", "Al", "Al", "Al", "Sb", "Sb", "Sb", "Sb", "Sb", "Sb", "Al", "Al", "Al", "Al", "Al", "Al", "Sb", "Sb", "Sb", "Sb", "Sb", "Sb", "Al", "Al", "Al", "Al", "Al", "Al", "Sb", "Sb", "Sb", "Sb", "Sb", "Sb", "Al", "Al", "Al", "Al", "Al", "Al", "Sb", "Sb", "Sb", "Sb", "Sb", "Sb", "Al", "Al", "Al", "Al", "Al", "Al", "Sb", "Sb", "Sb", "Sb", "Sb", "Sb", "Al", "Al", "Al", "Al", "Al", "Al", "Sb", "Sb", "Sb", "Sb", "Sb", "Sb", "Ga", "Ga", "Ga", "Ga", "Ga", "Ti", "Ti", "Ti", "Ti", "Ga", "Ga", "Ga", "Ga", "Ga", "Ga", "Ga", "Ga", "Ga", "Ga", "Ga", "Ti", "Ti", "Ti", "Ti", "Ti", "Ga", "Ga", "Ga", "Ga", "Ga", "Ga", "Ga", "Ga", "Ga", "Ga", "Ga", "Ga", "Ga", "Ga", "Ti", "Ti", "Ti", "Ti", "Ti", "Ga", "Ga", "Ga", "Ga", "Ga", "Ga", "Ga", "Ga", "Ga", "Ga", "Ga", "Ga", "Ga", "Ga", "Ga", "Ti", "Ti", "Ti", "Ti", "Ti", "Ga", "Ga", "Ga", "Ga", "Ga"], "cartesian_positions_angstrom": [[-4.367, -4.797, -15.93], [-4.366, -12.666, -15.932], [-8.741, -12.667, -15.932], [-8.742, -4.798, -15.931], [-4.359, -7.411, -15.685], [-8.749, -7.411, -15.686], [-4.358, -10.054, -15.702], [-8.748, -10.053, -15.706], [-4.369, -2.18, -15.695], [-8.74, -2.177, -15.693], [-6.553, -6.125, -14.408], [-6.554, -11.336, -14.427], [-10.926, -11.421, -14.343], [-2.189, -6.033, -14.316], [-6.551, -8.732, -14.236], [-2.186, -3.44, -14.416], [-2.185, -0.81, -14.292], [-6.553, -0.905, -14.438], [-6.559, -3.535, -14.294], [-10.923, -8.73, -14.288], [-4.388, -4.766, -13.371], [-4.385, -12.688, -13.369], [-8.726, -12.69, -13.374], [-8.725, -4.769, -13.371], [-8.711, -7.413, -13.046], [-8.712, -10.055, -13.064], [-4.398, -7.412, -13.041], [-4.395, -10.053, -13.061], [-8.741, -2.172, -13.042], [-4.373, -2.171, -13.049], [-10.928, -6.754, -11.656], [-10.926, -10.729, -11.67], [-6.556, -6.548, -11.659], [-6.555, -10.927, -11.672], [-6.559, -2.1, -11.61], [-2.187, -2.263, -11.61], [-6.554, -8.741, -10.055], [-10.926, -12.988, -10.104], [-2.186, -4.488, -10.103], [-2.186, -0.014, -10.085], [-6.556, -4.348, -10.081], [-10.923, -8.745, -9.881], [-8.746, -13.093, -8.524], [-4.366, -4.384, -8.522], [-13.106, -13.092, -8.524], [-8.746, -4.383, -8.523], [-4.405, -8.74, -8.447], [-8.702, -8.74, -8.446], [-8.729, -6.54, -6.939], [-8.741, -2.183, -6.979], [-4.382, -6.54, -6.939], [-4.37, -2.183, -6.979], [-8.729, -10.939, -6.937], [-4.382, -10.938, -6.938], [-6.555, -10.925, -5.408], [-6.555, -6.555, -5.408], [-10.925, -10.925, -5.408], [-2.185, -6.555, -5.408], [-2.185, -2.185, -5.408], [-6.555, -2.185, -5.408], [-6.555, -8.74, -3.863], [-6.555, -4.37, -3.863], [-10.925, -8.74, -3.863], [-2.185, -4.37, -3.863], [-6.555, -13.11, -3.863], [-10.925, -13.11, -3.863], [0.0, 0.0, -2.318], [-4.37, -8.74, -2.318], [-4.37, 0.0, -2.318], [-8.74, -8.74, -2.318], [-8.74, -4.37, -2.318], [-4.37, -4.37, -2.318], [-4.37, -10.925, -0.772], [-4.37, -6.555, -0.772], [-8.74, -10.925, -0.772], [-8.74, -6.555, -0.772], [-8.74, -2.185, -0.772], [-4.37, -2.185, -0.772], [-6.555, -2.185, 0.772], [-10.925, -10.925, 0.772], [-2.185, -2.185, 0.772], [-6.555, -10.925, 0.772], [-6.555, -6.555, 0.772], [-10.925, -6.555, 0.772], [-10.925, -13.11, 2.318], [-10.925, -8.74, 2.318], [-6.555, -13.11, 2.318], [-6.555, -8.74, 2.318], [-6.555, -4.37, 2.318], [-2.185, -4.37, 2.318], [-4.37, -4.37, 3.863], [-4.37, 0.0, 3.863], [-8.74, -4.37, 3.863], [0.0, 0.0, 3.863], [-4.37, -8.74, 3.863], [-8.74, -8.74, 3.863], [-4.37, -2.185, 5.408], [-8.74, -10.925, 5.408], [-8.74, -2.185, 5.408], [-4.37, -10.925, 5.408], [-4.37, -6.555, 5.408], [-8.74, -6.555, 5.408], [-2.185, -6.575, 6.942], [-2.185, -2.164, 6.94], [-6.555, -6.567, 6.959], [-6.556, -2.172, 6.957], [-10.925, -10.904, 6.96], [-6.556, -10.942, 6.961], [-2.185, -4.368, 8.421], [-6.555, -4.367, 8.478], [-10.929, -13.079, 8.512], [-6.552, -8.769, 8.519], [-6.56, -13.118, 8.532], [-10.919, -8.731, 8.537], [-8.773, -4.365, 9.968], [-4.337, -4.36, 9.968], [-8.731, -0.001, 10.081], [-4.378, -8.734, 10.088], [-4.39, 0.002, 10.084], [-8.721, -8.737, 10.095], [-8.675, -6.484, 11.584], [-8.675, -2.243, 11.584], [-4.443, -6.48, 11.577], [-4.44, -2.239, 11.584], [-4.371, -10.926, 11.72], [-8.738, -10.928, 11.725], [-6.553, -4.364, 12.879], [-6.541, -9.479, 13.129], [-10.931, -12.36, 13.128], [-10.933, -6.954, 13.104], [-2.189, -1.78, 13.115], [-10.93, -9.726, 13.383], [-6.557, -12.114, 13.401], [-6.555, -6.908, 13.358], [-6.559, -1.818, 13.365], [-8.768, -8.322, 14.457], [-4.343, -0.405, 14.487], [-8.77, -0.409, 14.479], [-4.345, -8.316, 14.458], [-8.767, -5.728, 14.639], [-8.764, -2.998, 14.624], [-4.353, -5.73, 14.639], [-4.35, -2.998, 14.63], [-4.374, -10.917, 14.668], [-8.74, -10.918, 14.667], [-2.187, -4.364, 15.557], [-6.558, -4.36, 15.647], [-2.188, -1.766, 15.872], [-10.928, -6.963, 15.864], [-6.56, -9.661, 15.918], [-10.927, -12.176, 15.914], [-10.932, -9.567, 15.977], [-6.561, -12.271, 16.002], [-6.562, -7.029, 15.951], [-6.564, -1.694, 15.96], [-4.367, -3.061, 17.243], [-8.731, -0.43, 17.202], [-8.748, -10.917, 17.319], [-4.384, -8.294, 17.169], [-8.747, -5.665, 17.267], [-4.389, -0.43, 17.208], [-4.37, -10.916, 17.313], [-8.737, -8.293, 17.171], [-4.367, -5.667, 17.269], [-8.754, -3.059, 17.241], [-2.187, -4.365, 18.496], [-6.557, -1.729, 18.616], [-6.558, -12.222, 18.663], [-10.928, -9.613, 18.629], [-6.558, -6.975, 18.599], [-6.563, -4.354, 18.491], [-2.194, -1.748, 18.552], [-10.935, -12.224, 18.608], [-6.563, -9.604, 18.599], [-10.931, -6.977, 18.544], [-4.371, -5.676, 19.899], [-8.747, -3.049, 19.838], [-4.374, -0.42, 19.901], [-4.374, -10.921, 19.944], [-8.742, -8.288, 19.827], [-4.367, -3.049, 19.842], [-8.746, -0.421, 19.904], [-8.743, -10.921, 19.951], [-4.374, -8.29, 19.828], [-8.747, -5.675, 19.902], [-10.926, -6.983, 21.232], [-6.559, -4.36, 21.223], [-2.187, -1.739, 21.236], [-10.927, -12.224, 21.298], [-6.56, -9.602, 21.273], [-6.567, -6.967, 21.251], [-2.191, -4.376, 21.214], [-6.558, -1.726, 21.256], [-6.567, -12.227, 21.343], [-10.933, -9.614, 21.274]]}}, {"contact_face": "(001)", "contact_strains_percent": [3.9, 3.9], "area_angstrom2": 76.4, "formula": "Al32Ga55Sb32Ti16", "electron_barrier_eV": 0.98, "hole_barrier_eV": 0.59, "interface_energy_J_per_m2": 1.21, "k_mesh": [4, 4, 1], "largest_force_eV_per_angstrom": 0.073, "relaxation_settled": true, "thickest_mixed_layer_angstrom": 0.0, "contact_atoms": 71, "contact_atoms_over_3.6_angstrom_from_the_semiconductors": 51, "structure_from_the_learned_potential": {"lattice_angstrom": [[8.74, 0.0, 0.0], [0.0, 8.74, 0.0], [-3.913, 3.525, 40.082]], "species": ["Ga", "Ga", "Ga", "Ga", "Ga", "Ti", "Ti", "Ti", "Ti", "Ti", "Ga", "Ga", "Ga", "Ga", "Ga", "Ga", "Ga", "Ga", "Ga", "Ga", "Ti", "Al", "Al", "Al", "Al", "Sb", "Sb", "Sb", "Sb", "Al", "Al", "Al", "Al", "Sb", "Sb", "Sb", "Sb", "Al", "Al", "Al", "Al", "Sb", "Sb", "Sb", "Sb", "Al", "Al", "Al", "Al", "Sb", "Sb", "Sb", "Sb", "Al", "Al", "Al", "Al", "Sb", "Sb", "Sb", "Sb", "Al", "Al", "Al", "Al", "Sb", "Sb", "Sb", "Sb", "Al", "Al", "Al", "Al", "Sb", "Sb", "Sb", "Sb", "Al", "Al", "Al", "Al", "Sb", "Sb", "Sb", "Sb", "Ga", "Ga", "Ga", "Ga", "Ga", "Ga", "Ga", "Ga", "Ga", "Ga", "Ti", "Ti", "Ti", "Ti", "Ti", "Ga", "Ga", "Ga", "Ga", "Ga", "Ga", "Ga", "Ga", "Ga", "Ga", "Ga", "Ga", "Ga", "Ga", "Ga", "Ti", "Ti", "Ti", "Ti", "Ti", "Ga", "Ga", "Ga", "Ga", "Ga", "Ga", "Ga", "Ga", "Ga", "Ga", "Ga", "Ga", "Ga", "Ga", "Ga"], "cartesian_positions_angstrom": [[2.656, 3.469, -15.794], [6.084, 5.271, -15.791], [4.372, 8.738, -15.782], [0.906, 7.016, -15.775], [7.831, 1.722, -15.77], [5.244, 2.627, -15.791], [3.496, 6.111, -15.791], [7.007, 7.845, -15.771], [1.736, 0.892, -15.77], [8.739, 4.368, -15.747], [0.9, 2.586, -13.816], [7.844, 6.162, -13.813], [4.368, 4.372, -13.734], [6.076, 0.832, -13.727], [2.663, 7.908, -13.721], [1.894, 5.256, -13.725], [6.843, 3.486, -13.722], [8.743, 8.742, -13.639], [3.56, 1.741, -13.532], [5.18, 6.999, -13.528], [8.736, 4.367, -12.003], [7.629, 1.83, -11.778], [1.116, 6.9, -11.773], [1.968, 2.284, -11.479], [6.77, 6.46, -11.478], [2.127, 4.594, -10.076], [6.615, 4.158, -10.073], [2.084, 0.026, -10.038], [6.656, 8.718, -10.037], [4.368, 8.741, -8.613], [4.369, 4.371, -8.565], [8.742, 4.373, -8.429], [8.738, 8.741, -8.396], [4.384, 6.572, -7.014], [4.358, 2.17, -7.015], [0.001, 6.552, -6.909], [0.001, 2.192, -6.911], [6.555, 2.185, -5.408], [6.555, 6.555, -5.408], [2.185, 2.185, -5.408], [2.185, 6.555, -5.408], [6.555, 4.37, -3.863], [6.555, 0.0, -3.863], [2.185, 4.37, -3.863], [2.185, 0.0, -3.863], [0.0, 0.0, -2.318], [0.0, 4.37, -2.318], [4.37, 0.0, -2.318], [4.37, 4.37, -2.318], [0.0, 2.185, -0.772], [0.0, 6.555, -0.772], [4.37, 2.185, -0.772], [4.37, 6.555, -0.772], [2.185, 6.555, 0.772], [2.185, 2.185, 0.772], [6.555, 6.555, 0.772], [6.555, 2.185, 0.772], [2.185, 0.0, 2.318], [2.185, 4.37, 2.318], [6.555, 0.0, 2.318], [6.555, 4.37, 2.318], [4.37, 4.37, 3.863], [4.37, 0.0, 3.863], [0.0, 4.37, 3.863], [0.0, 0.0, 3.863], [4.37, 6.555, 5.408], [4.37, 2.185, 5.408], [0.0, 6.555, 5.408], [0.0, 2.185, 5.408], [6.551, 2.211, 6.944], [6.557, 6.529, 6.943], [2.173, 2.162, 6.955], [2.196, 6.574, 6.954], [6.544, 8.738, 8.439], [2.199, 4.368, 8.476], [6.565, 4.371, 8.544], [2.176, 8.737, 8.562], [8.678, 0.237, 10.032], [0.039, 4.667, 10.046], [4.405, 8.498, 10.038], [4.357, 4.068, 10.056], [0.311, 2.471, 11.53], [4.047, 6.262, 11.547], [5.019, 1.854, 11.641], [8.117, 6.872, 11.638], [5.803, 6.184, 13.581], [7.365, 2.616, 13.606], [4.694, 3.579, 13.804], [6.573, 0.03, 13.776], [8.482, 5.203, 13.813], [0.607, 7.919, 13.851], [3.799, 0.861, 13.862], [1.389, 1.675, 13.871], [2.206, 4.392, 13.787], [3.02, 7.117, 13.891], [6.58, 4.396, 15.605], [4.91, 7.901, 15.771], [8.249, 0.882, 15.769], [3.048, 2.685, 15.84], [1.372, 6.107, 15.848], [7.52, 6.991, 15.829], [5.639, 1.794, 15.835], [3.979, 5.327, 15.894], [0.439, 3.458, 15.902], [2.208, 0.028, 16.185], [8.318, 5.254, 17.923], [4.836, 3.535, 17.921], [1.287, 1.824, 17.981], [6.578, 0.022, 17.924], [3.127, 6.965, 17.977], [2.21, 4.395, 17.956], [7.418, 2.642, 17.912], [4.027, 0.94, 17.97], [0.389, 7.852, 17.969], [5.738, 6.149, 17.91], [2.21, 0.029, 20.038], [7.452, 7.01, 20.048], [3.965, 5.274, 20.048], [0.452, 3.521, 20.061], [5.705, 1.782, 20.047], [1.336, 6.14, 20.103], [6.576, 4.398, 20.091], [3.086, 2.656, 20.106], [8.314, 0.898, 20.103], [4.843, 7.895, 20.102], [0.46, 7.896, 22.177], [5.69, 6.143, 22.191], [2.214, 4.405, 22.191], [7.443, 2.64, 22.186], [3.967, 0.892, 22.189], [3.088, 7.028, 22.188], [8.315, 5.271, 22.192], [4.832, 3.525, 22.191], [1.345, 1.771, 22.189], [6.569, 0.019, 22.195]]}, "structure_relaxed_in_r2scan": {"lattice_angstrom": [[8.74, 0.0, 0.0], [0.0, 8.74, 0.0], [-3.91, 3.523, 40.127]], "species": ["Ga", "Ga", "Ga", "Ga", "Ga", "Ti", "Ti", "Ti", "Ti", "Ti", "Ga", "Ga", "Ga", "Ga", "Ga", "Ga", "Ga", "Ga", "Ga", "Ga", "Ti", "Al", "Al", "Al", "Al", "Sb", "Sb", "Sb", "Sb", "Al", "Al", "Al", "Al", "Sb", "Sb", "Sb", "Sb", "Al", "Al", "Al", "Al", "Sb", "Sb", "Sb", "Sb", "Al", "Al", "Al", "Al", "Sb", "Sb", "Sb", "Sb", "Al", "Al", "Al", "Al", "Sb", "Sb", "Sb", "Sb", "Al", "Al", "Al", "Al", "Sb", "Sb", "Sb", "Sb", "Al", "Al", "Al", "Al", "Sb", "Sb", "Sb", "Sb", "Al", "Al", "Al", "Al", "Sb", "Sb", "Sb", "Sb", "Ga", "Ga", "Ga", "Ga", "Ga", "Ga", "Ga", "Ga", "Ga", "Ga", "Ti", "Ti", "Ti", "Ti", "Ti", "Ga", "Ga", "Ga", "Ga", "Ga", "Ga", "Ga", "Ga", "Ga", "Ga", "Ga", "Ga", "Ga", "Ga", "Ga", "Ti", "Ti", "Ti", "Ti", "Ti", "Ga", "Ga", "Ga", "Ga", "Ga", "Ga", "Ga", "Ga", "Ga", "Ga", "Ga", "Ga", "Ga", "Ga", "Ga"], "cartesian_positions_angstrom": [[2.642, 3.482, -15.818], [6.098, 5.249, -15.82], [4.371, 8.737, -15.803], [0.892, 7.023, -15.785], [7.85, 1.714, -15.785], [5.245, 2.621, -15.782], [3.497, 6.112, -15.78], [6.992, 7.83, -15.778], [1.747, 0.902, -15.769], [8.742, 4.372, -15.755], [0.924, 2.58, -13.817], [7.814, 6.15, -13.818], [4.373, 4.364, -13.838], [6.104, 0.808, -13.777], [2.639, 7.922, -13.772], [1.848, 5.292, -13.748], [6.892, 3.442, -13.749], [8.74, 8.737, -13.659], [3.577, 1.736, -13.499], [5.16, 6.993, -13.494], [8.74, 4.365, -12.021], [7.718, 1.816, -11.796], [1.02, 6.918, -11.793], [1.997, 2.27, -11.447], [6.745, 6.468, -11.448], [2.139, 4.562, -10.05], [6.602, 4.178, -10.049], [2.082, -0.008, -10.048], [6.658, 8.745, -10.048], [4.37, 8.739, -8.6], [4.37, 4.369, -8.553], [8.74, 4.371, -8.446], [8.74, 8.74, -8.396], [4.382, 6.566, -7.0], [4.359, 2.172, -7.001], [0.002, 6.545, -6.908], [-0.002, 2.196, -6.908], [6.555, 2.185, -5.408], [6.555, 6.555, -5.408], [2.185, 2.185, -5.408], [2.185, 6.555, -5.408], [6.555, 4.37, -3.863], [6.555, 0.0, -3.863], [2.185, 4.37, -3.863], [2.185, 0.0, -3.863], [0.0, 0.0, -2.318], [0.0, 4.37, -2.318], [4.37, 0.0, -2.318], [4.37, 4.37, -2.318], [0.0, 2.185, -0.772], [0.0, 6.555, -0.772], [4.37, 2.185, -0.772], [4.37, 6.555, -0.772], [2.185, 6.555, 0.772], [2.185, 2.185, 0.772], [6.555, 6.555, 0.772], [6.555, 2.185, 0.772], [2.185, 0.0, 2.318], [2.185, 4.37, 2.318], [6.555, 0.0, 2.318], [6.555, 4.37, 2.318], [4.37, 4.37, 3.863], [4.37, 0.0, 3.863], [0.0, 4.37, 3.863], [0.0, 0.0, 3.863], [4.37, 6.555, 5.408], [4.37, 2.185, 5.408], [0.0, 6.555, 5.408], [0.0, 2.185, 5.408], [6.55, 2.206, 6.952], [6.56, 6.532, 6.951], [2.171, 2.167, 6.96], [2.2, 6.572, 6.96], [6.548, 8.738, 8.454], [2.196, 4.37, 8.483], [6.563, 4.37, 8.54], [2.18, 8.74, 8.555], [8.692, 0.221, 10.053], [0.038, 4.644, 10.068], [4.403, 8.523, 10.057], [4.354, 4.095, 10.074], [0.336, 2.447, 11.522], [4.047, 6.292, 11.536], [5.028, 1.897, 11.606], [8.121, 6.838, 11.606], [5.772, 6.155, 13.595], [7.409, 2.636, 13.618], [4.696, 3.555, 13.839], [6.575, 0.027, 13.832], [8.482, 5.222, 13.841], [0.605, 7.913, 13.836], [3.805, 0.869, 13.838], [1.41, 1.665, 13.857], [2.205, 4.397, 13.791], [3.002, 7.124, 13.872], [6.582, 4.396, 15.626], [4.894, 7.891, 15.732], [8.267, 0.896, 15.73], [3.043, 2.685, 15.842], [1.377, 6.113, 15.857], [7.513, 6.992, 15.812], [5.648, 1.793, 15.819], [3.97, 5.315, 15.84], [0.451, 3.478, 15.852], [2.211, 0.026, 16.186], [8.325, 5.243, 17.938], [4.835, 3.553, 17.933], [1.293, 1.836, 17.976], [6.578, 0.024, 17.935], [3.127, 6.958, 17.974], [2.213, 4.397, 17.965], [7.424, 2.648, 17.921], [4.028, 0.937, 17.96], [0.391, 7.856, 17.957], [5.737, 6.147, 17.917], [2.211, 0.025, 20.034], [7.454, 7.015, 20.055], [3.968, 5.281, 20.068], [0.451, 3.517, 20.073], [5.709, 1.776, 20.058], [1.336, 6.136, 20.109], [6.578, 4.394, 20.07], [3.089, 2.665, 20.106], [8.316, 0.896, 20.102], [4.844, 7.895, 20.09], [0.46, 7.895, 22.185], [5.704, 6.134, 22.195], [2.211, 4.405, 22.211], [7.446, 2.646, 22.207], [3.964, 0.906, 22.191], [3.097, 7.027, 22.219], [8.315, 5.276, 22.214], [4.837, 3.525, 22.211], [1.343, 1.76, 22.209], [6.571, 0.021, 22.225]]}}], "notes_on_the_results": {"notes": ["the search could add or remove atoms at the chemical potentials given, as if from a reservoir, and the interface energy includes what that gained; had the two crystals been their only source, with pure elements left over, the same cells would give 1.26 J/m², or less if those elements reacted in turn"]}, "run_times": ["structure search with the learned potential PET-MAD, 2 runs (135 to 195 atoms): 677 to 861 s each on 16 vCPUs (AMD EPYC).", "r²SCAN relaxation in our DFT code (195 atoms): 190 s on 60 vCPUs (Intel Xeon).", "r²SCAN single point in our DFT code (195 atoms): 301 s on 60 vCPUs (AMD EPYC).", "r²SCAN relaxation in our DFT code (135 atoms): 129 s on 16 vCPUs (AMD EPYC).", "r²SCAN single point in our DFT code (135 atoms): 219 s on 16 vCPUs (AMD EPYC)."]}